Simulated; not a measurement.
{"formula": "RhBi", "space_group": "P6_3/mmc", "property": "electron–phonon coupling and superconductivity", "method": {"name": "An attempt at harmonic phonons and their coupling to the electrons by linear response in r²SCAN, without spin–orbit coupling, and then at the isotropic Eliashberg equations, with an assumed μ* of 0.13, the conventional value (arXiv:cond-mat/9604124), which we take at the phonons' root mean square energy", "program": "dft", "known_error": "In our tests, several metals that have been made had an imaginary phonon in PBEsol, and of the 48 that didn't, three had one in r²SCAN."}, "notes": ["The DFT code relaxed the crystal again in r²SCAN, where its volume is the same. Linear response gave its harmonic phonons and their coupling to the electrons, on a mesh that stands for a supercell 11 Å wide. The electrons' smearing of 0.4 eV, with which the phonons were calculated, can hide a weak charge-density wave. For the sums over the Fermi surface, the phonons and their coupling were interpolated onto a much denser mesh.", "Spin–orbit coupling is left out, which may matter with Bi."], "caution": "Some of these results are doubtful; see the notes after them.", "structure": {"cell": {"a": 4.13, "c": 5.691}, "sites": [["Rh", "2a", 0, 0, 0], ["Bi", "2c", "1/3", "2/3", 0.25]], "relaxed_in": "r²SCAN", "starting_structure": "a measured one from the Crystallography Open Database"}, "values": {"electron_phonon_coupling_lambda": null, "superconducting_temperature_K": null}, "ground_state": {"method": "r²SCAN", "program": "dft", "energy_above_hull_meV_per_atom": 0, "magnetic_order": "none"}, "notes_on_the_results": {"notes": ["No value is given. In r²SCAN it has an imaginary harmonic phonon, of 1.0i meV at q = (0.5, 0, 0) in the reciprocal axes of the cell that is given, which is small enough to be an error of the meshes or the functional. In that phonon, Rh has 56% of the atoms' mean square displacement and Bi 44%. That displacement is 53% in the plane of a and b and 47% along c. Of the mean square motion between Rh and its nearest neighbours (Bi and Rh), 1% is along the bonds and the rest across them. There were 3 runs, in which the phonons' mesh, the k-points and the Fermi surface's mesh stood for supercells of the following widths. At 11, 34 and 91 Å, some phonons came out imaginary between the calculated wavevectors, and λ was 0.82. At 17, 33 and 99 Å, a calculated phonon was imaginary, at 1.4i meV. At 17, 50 and 99 Å, a calculated phonon was imaginary, at 1.0i meV. The last run that gave numbers is the one at 11, 34 and 91 Å.", "The run's numbers follow all the same. They may be far off.", "Coupling: λ = 0.82, with 0.59 states per eV per atom at r²SCAN's Fermi level. The phonons that couple have a logarithmic mean of 7.9 meV and a root mean square of 11.3 meV, so λ⟨ω²⟩ = 105 meV². That product goes inversely as the mass of the atoms that move, so it weighs light atoms most, and compares the strength of scattering only between crystals of like masses. The highest phonon is 25.1 meV.", "Phonons under 7.9 meV give half of λ. By wavevector, the 35% of the zone that couples most strongly gives half. The three lowest of the 12 branches give 57%. By the atoms that move, Rh gives 0.38 and Bi gives 0.44.", "Transition: the isotropic Eliashberg equations give 3.3 K with an assumed repulsion of μ* = 0.13 at the phonons' root mean square energy, 4.3 K with 0.10 and 2.5 K with 0.16. McMillan's formula gives 3.7 K, and Allen and Dynes's 3.8 K.", "The anisotropic equations, which let the gap vary over the Fermi surface as it can in a clean crystal, and follow the density of states away from the Fermi level, give 3.7 K. At a quarter of that temperature, the middle 90% of the states at the Fermi level have gaps of 0.48 to 0.76 meV, a spread of 50% of their mean.", "The coupling makes the electrons 1 + λ = 1.82 times as heavy, and with that their heat capacity over the temperature is γ = 5.04 mJ/(mol K²) per formula unit. The bands alone give a plasma energy of E = 6.4 eV and a Fermi speed of v = 0.75 × 10⁶ m/s, in the mean over directions. Without defects, the London penetration depth is then ħc√(1 + λ)/E = 41 nm. Mitrović's fit gives a superconducting gap of Δ = 0.525 meV for the isotropic transition, and so a coherence length of ħv/(πΔ(1 + λ)) = 165 nm.", "With an eighth of the points on the mesh for the Fermi surface, λ comes out within 1%, and the transition within 0.1 K. The full mesh's density of states is within 3% of the converged one. These numbers are from the run at 11, 34 and 91 Å. At q = (0.5, 0, 0.5) in the reciprocal axes of the cell that is given, where a distortion would double the primitive cell, the phonons are merely interpolated, so an instability there could be missed. The usual correction of the interpolated phonons, from the Fermi surface's mesh, couldn't be had, so they are interpolated plainly, which can put λ a fifth or more off."]}, "run_times": {"this_property": ["r²SCAN single point (4 atoms, 144 k-points): 6 s on 4 vCPUs (AMD EPYC).", "r²SCAN relaxation (4 atoms, 567 k-points, 3 steps): 9 s on 4 vCPUs (AMD EPYC).", "r²SCAN relaxation (4 atoms, 3,072 k-points, 2 steps): 9 s on 16 vCPUs (AMD EPYC).", "r²SCAN DFPT electron–phonon coupling with its ground state, Boltzmann resistivity and Eliashberg equations (4 atoms, 486 k-points, 18-point q-mesh, 9,216-point fine k- and q-mesh): 17 min on 16 vCPUs (AMD EPYC).", "r²SCAN DFPT electron–phonon coupling with its ground state, Boltzmann resistivity and Eliashberg equations, stopped early after an imaginary phonon, 2 runs (4 atoms, 48-point q-mesh): 15 min (384 k-points) and 37 min (1,296 k-points) on 60 vCPUs (Intel Xeon).", "Together these used 57 vCPU-hours."]}}